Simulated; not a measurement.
{"title": "Ga dissolved in HfC", "series": ["Ga in conducting carbides, between the sites", "Ga in conducting carbides, on a metal's site", "Ga in conducting carbides, on a non-metal's site", "Guests in HfC, between the sites", "Guests in HfC, on the C site", "Guests in HfC, on the Hf site"], "method": "Plane-wave PAW DFT in our DFT code, in a neutral periodic cell of the ideal crystal, of fixed size, at 0 K, with no zero-point energy or spin–orbit coupling. The learned potential PET-OMat-S 1.0 proposed starting structures, and gives none of the values. r²SCAN relaxed them with quicker settings: a 2×2×2 k-mesh, a smearing of 0.2 eV, coarser grids, larger cores for a host's late metals, and plane waves that fade out around 390 eV. r²SCAN's energies are single points at those structures, on a 5×5×5 mesh (interpolated from a coarser one) with that cutoff at 390 eV and a search for lower electronic and magnetic states, and are extrapolated from a smearing of 0.1 eV to none. PBEsol, RPBE and optB86b-vdW gave single points on the coarse mesh, with spin only where r²SCAN has moments and with those structures stretched to each one's own lattice, and take r²SCAN's correction for the mesh.", "definitions": "A solution energy is that of putting one guest atom in the crystal, and is positive where that costs energy. The guest comes from orthorhombic (α) Ga. A removed host atom goes to a reservoir at either of two limits. Each is where the host meets that pure element (hexagonal close-packed Hf; diamond) or, if that comes first, where the other element's vacancies cost nothing. Each method has its own limits, which are named as in r²SCAN. These are outer bounds, which ignore antisites, the host's other compounds and any that the guest would form. A relaxation volume is by how much the defect would swell a free crystal, from the cell's pressure. The strain energy is roughly what that swelling would take off the solution energy, and hasn't been taken off. A route's highest saddle includes the making of any vacancy, and so is its activation energy in equilibrium, along its easiest direction. Routes and sites that aren't listed aren't compared, and may be lower.", "known_errors": "These solution energies haven't been checked against measurements. Interstitials' barriers in compounds haven't been checked against measurements. In compounds, activation energies were on average 51% off the measured ones, and 9 of 10 were too high. That misses our mark for the values. In tests, a final mesh 1.6 times as dense moved 9 solution energies by 0.03 eV on average (0.9% of their size, and 0.06 eV at most). Cells of twice the size moved 15 solution energies by 0.05 eV on average (1.4% of their size, and 0.19 eV at most). VASP in our DFT code's place moved 9 solution energies by 0.01 eV on average (0.3% of their size, and 0.03 eV at most).", "doubts": ["Some of these results are doubtful; see the notes after them."], "host": {"name": "HfC", "structure": "rock salt", "space_group": "Fm-3m (225)", "r²SCAN lattice constants, Å": [4.641, 4.641, 4.641], "r²SCAN bulk modulus, GPa": 245, "supercell": "128 sites, at least 13.13 Å from their images", "formation energy, eV per atom": {"r²SCAN": -1.14, "PBEsol": -1.0, "RPBE": -0.97, "optB86b-vdW": -1.05}, "r²SCAN mean Bader charges, e": {"Hf": 2.07, "C": -2.07}, "r²SCAN chemical potentials, in eV from the pure elements'": {"Hf-rich (where C vacancies cost nothing)": {"Hf": -0.84, "C": -1.44}, "C-rich": {"Hf": -2.28, "C": 0.0}}}, "sites": {"on the Hf site": {"solution energy, eV": {"against pure Hf": {"r²SCAN": 6.04, "PBEsol": 5.94, "RPBE": 5.71, "optB86b-vdW": 5.93}, "Hf-rich (where C vacancies cost nothing)": {"r²SCAN": 5.2, "PBEsol": 5.14, "RPBE": 4.88, "optB86b-vdW": 5.25}, "C-rich": {"r²SCAN": 3.76, "PBEsol": 3.93, "RPBE": 3.76, "optB86b-vdW": 3.83}}, "agreement": "r²SCAN, PBEsol, RPBE and optB86b-vdW put its value against pure Hf from 5.71 to 6.04 eV, a spread of 5% of r²SCAN's value.", "in r²SCAN": {"guest's nearest atoms' distances, Å": {"C": [2.34, 2.34, 2.34, 2.34, 2.34, 2.34]}, "guest's Bader charge, e": 1.37, "guest's Bader volume, Å³": 9.9, "guest's moment, μB": 0.0, "relaxation volume, Å³": -1.9, "those distances in the perfect crystal, Å": {"C": [2.32, 2.32, 2.32, 2.32, 2.32, 2.32]}, "guest's distance from the site, Å": 0.0, "largest move of a host atom, Å": 0.02, "strain energy of the fixed cell, eV": 0.0, "atoms around the guest (x y z from it, Å)": "C 0.00 2.34 0.00; C 0.00 0.00 2.34; C 2.34 0.00 0.00; C 0.00 0.00 -2.34; C 0.00 -2.34 0.00; C -2.34 0.00 0.00; Hf 2.31 2.31 0.00; Hf 0.00 2.31 2.31; Hf 2.31 0.00 2.31; Hf 0.00 -2.31 -2.31; Hf -2.31 0.00 -2.31; Hf -2.31 -2.31 0.00; Hf 0.00 2.31 -2.31; Hf 2.31 0.00 -2.31; Hf 2.31 -2.31 0.00; Hf -2.31 2.31 0.00; Hf 0.00 -2.31 2.31; Hf -2.31 0.00 2.31"}}, "on the C site": {"solution energy, eV": {"against pure C": {"r²SCAN": 4.12, "PBEsol": 3.68, "RPBE": 3.89, "optB86b-vdW": 3.84}, "Hf-rich (where C vacancies cost nothing)": {"r²SCAN": 2.68, "PBEsol": 2.46, "RPBE": 2.77, "optB86b-vdW": 2.43}, "C-rich": {"r²SCAN": 4.12, "PBEsol": 3.68, "RPBE": 3.89, "optB86b-vdW": 3.84}}, "agreement": "r²SCAN, PBEsol, RPBE and optB86b-vdW put its value against pure C from 3.68 to 4.12 eV, a spread of 11% of r²SCAN's value.", "in r²SCAN": {"guest's nearest atoms' distances, Å": {"Hf": [2.51, 2.51, 2.51, 2.51, 2.51, 2.51]}, "guest's Bader charge, e": -0.98, "guest's Bader volume, Å³": 17.4, "guest's moment, μB": 0.0, "relaxation volume, Å³": 12.0, "those distances in the perfect crystal, Å": {"Hf": [2.32, 2.32, 2.32, 2.32, 2.32, 2.32]}, "guest's distance from the site, Å": 0.0, "largest move of a host atom, Å": 0.19, "strain energy of the fixed cell, eV": 0.07, "atoms around the guest (x y z from it, Å)": "Hf 0.00 0.00 2.51; Hf 0.00 0.00 -2.51; Hf -2.51 0.00 0.00; Hf 0.00 -2.51 0.00; Hf 0.00 2.51 0.00; Hf 2.51 0.00 0.00; C -2.33 -2.33 0.00; C -2.33 0.00 -2.33; C 0.00 2.33 2.33; C 0.00 -2.33 -2.33; C 2.33 2.33 0.00; C 2.33 0.00 2.33; C 0.00 2.33 -2.33; C -2.33 0.00 2.33; C -2.33 2.33 0.00; C 0.00 -2.33 2.33; C 2.33 0.00 -2.33; C 2.33 -2.33 0.00"}}, "added, as an interstitial": {"solution energy, eV": {"r²SCAN": 6.88, "PBEsol": 6.98, "RPBE": 6.95, "optB86b-vdW": 7.06}, "agreement": "r²SCAN, PBEsol, RPBE and optB86b-vdW put it from 6.88 to 7.06 eV, a spread of 3% of r²SCAN's value.", "in r²SCAN": {"form": "The guest lies off the sites, 1.99 Å from the nearest.", "guest's nearest atoms' distances, Å": {"C": [2.01, 2.01, 2.01, 2.02], "Hf": [2.36, 2.37, 2.37, 2.37]}, "guest's Bader charge, e": 0.72, "guest's Bader volume, Å³": 8.5, "guest's moment, μB": 0.0, "relaxation volume, Å³": 19.4, "atoms around the guest (x y z from it, Å)": "C 1.15 1.15 -1.17; C -1.17 1.15 1.15; C 1.15 -1.17 1.15; C -1.17 -1.17 -1.17; Hf 1.36 1.36 1.36; Hf -1.38 1.35 -1.37; Hf 1.35 -1.38 -1.37; Hf -1.37 -1.38 1.35", "strain energy of the fixed cell, eV": 0.18}}}, "compared": {"Hf-rich (where C vacancies cost nothing)": {"lowest of these sites": {"r²SCAN": "C site", "PBEsol": "C site", "RPBE": "C site", "optB86b-vdW": "C site"}, "each route's highest saddle over the guest on its lowest site, or in a pair with a vacancy where that lies lower, eV": {"as an interstitial": {"r²SCAN": 6.29, "PBEsol": 6.55, "RPBE": 6.09, "optB86b-vdW": 6.6}, "by Hf vacancies": {"r²SCAN": 13.9, "PBEsol": 13.58, "RPBE": 12.28, "optB86b-vdW": 14.14}, "by C vacancies": {"r²SCAN": 3.38, "PBEsol": 3.24, "RPBE": 3.07, "optB86b-vdW": 3.34}}, "such a pair's depth under the lowest site, with its vacancy paid for and with no clusters, eV": {"on C sites": {"r²SCAN": 0.1, "PBEsol": 0.12, "RPBE": 0.1, "optB86b-vdW": 0.12}}, "lowest of these routes": {"r²SCAN": "by C vacancies", "PBEsol": "by C vacancies", "RPBE": "by C vacancies", "optB86b-vdW": "by C vacancies"}}, "C-rich": {"lowest of these sites": {"r²SCAN": "Hf site", "PBEsol": "C site", "RPBE": "Hf site", "optB86b-vdW": "Hf site"}, "each route's highest saddle over the guest on its lowest site, eV": {"as an interstitial": {"r²SCAN": 5.11, "PBEsol": 5.22, "RPBE": 5.0, "optB86b-vdW": 5.08}, "by Hf vacancies": {"r²SCAN": 9.83, "PBEsol": 9.81, "RPBE": 8.95, "optB86b-vdW": 9.79}, "by C vacancies": {"r²SCAN": 5.09, "PBEsol": 4.34, "RPBE": 4.21, "optB86b-vdW": 4.65}}, "lowest of these routes": {"r²SCAN": "by C vacancies", "PBEsol": "by C vacancies", "RPBE": "by C vacancies", "optB86b-vdW": "by C vacancies"}}}, "notes_on_the_results": {"doubts": ["The route by Hf vacancies has doubts, which its own record lists."]}, "run_times": ["r²SCAN relaxation of the perfect supercell, in our DFT code (128 atoms): 133 s on 16 vCPUs (AMD EPYC).", "r²SCAN single points at the full cutoff, on the fine mesh with a search for lower electronic states, and on the coarse mesh, in our DFT code (128 atoms): 695 s on 32 vCPUs (AMD EPYC).", "single points in PBEsol, RPBE, optB86b-vdW, in our DFT code (128 atoms): 339 s on 8 vCPUs (AMD EPYC).", "relaxations of a reference crystal or molecule in each functional, in our DFT code, 8 runs (2 to 8 atoms): 4 to 217 s each on 8 vCPUs (AMD EPYC, Intel Xeon).", "a search for single sites' forms with the learned potential PET-OMat-S 1.0, which only proposes structures, 2 runs (128 atoms): 47 to 62 s each on 4 vCPUs (Intel Xeon).", "r²SCAN relaxations of one site, in our DFT code, 2 runs (128 atoms): 240 to 346 s each on 8 vCPUs (AMD EPYC 9755).", "r²SCAN single points at the full cutoff, on the fine mesh with a search for lower electronic states, and on the coarse mesh, in our DFT code, 4 runs (128 to 129 atoms): 38 to 49 s each on one H100.", "single points in PBEsol, RPBE, optB86b-vdW, in our DFT code, 3 runs (128 to 129 atoms): 12 to 15 s each on one H100.", "a search for forms and paths with the learned potential PET-OMat-S 1.0, which only proposes structures (129 atoms): 872 s on 8 vCPUs (AMD EPYC).", "a stretch of the search for the lowest path, which is many r²SCAN relaxations and elastic bands, in our DFT code (129 atoms): 70 s on one H100."]}